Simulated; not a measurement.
{"step": "IrCl(CO)2* → Ir(CO)2* + Cl*", "face": "Ir(111)", "about": "Part of a network of reactions for the thermal atomic layer deposition of Ir on itself. The slab was cut from the crystal at rev-vdW-DF2's lattice (a = 3.859 Å), and is 11.1 Å thick, with its lowest 67% of atoms held. In rev-vdW-DF2's tests of this slab with Cl, CO and an adatom, a finer k-mesh than the energies' moved an energy of adsorption by up to 0.02 eV (1.0%), a wider cell (where the site was the same) by 0.05 eV (2.3%), and more held layers by 0.06 eV (2.9%), where the percentages are of those energies' mean size.", "method": "Plane-wave PAW DFT in our DFT code. rev-vdW-DF2 made the structures and vibrations, from starts that learned potentials proposed, and r²SCAN+rVV10, optB88-vdW and RPBE are single points on those structures. optB88-vdW is close kin to rev-vdW-DF2, so their agreement shows little, and RPBE has no dispersion, so it binds large fragments too weakly. A star marks what is adsorbed. Each fragment is alone in its cell on a clean face, where a film that grows is crowded and rough. Energies are electronic, with no zero-point energy unless they say so. The slab is Ir96, with its lowest 64 atoms held, in a cell of 1.03 nm² by 27.5 Å, with a dipole correction. Its k-mesh is 2×2 shifted for structures and 3×3 shifted for energies, which are extrapolated from a Gaussian smearing of 0.2 eV. Each energy had a search for lower electronic states. rev-vdW-DF2's also tested for a magnet, and the other methods have spin only where it found one. Wavenumbers are with the slab held still, so by the reduced mass the stretch of a bond to one of its atoms is too low, by up to about half where that atom is much the lighter. Reactants and products are each at their lowest found, and apart, from runs that aren't among those timed here. Atoms count as bonded within 1.22 times the sum of their covalent radii plus 0.1 Å, and hollows of different stacking aren't told apart.", "search": "The learned potential PET-MAD began 18 scans and 40 guesses with the bonds half made, and refined the lowest, which it also tried at 24 other places. Another learned potential climbed from 32 copies of the lowest tops. DFT tried 4 of the lowest paths, and a lower one may exist. Moves between sites and conformers are taken to be faster than the step. One calculator jumped between all these structures, which is the likely cause of any warning on its trajectory's energy.", "known_errors": ["Against 15 barriers of small molecules on Ru, Rh, Ir and NiAl, derived from measurements (three are those of functionals that match molecular beams, one of them RPBE), the mean absolute error was 0.41 eV (46% of the mean size) in rev-vdW-DF2, 0.50 (55%) in r²SCAN+rVV10, 0.35 (39%) in optB88-vdW and 0.16 (18%) in RPBE. On average rev-vdW-DF2 put the 7 from the gas 0.56 eV (77%) too low, the 5 splittings on the surface 0.29 eV (31%) too low and the 3 recombinations 0.28 eV (22%) too high. In rev-vdW-DF2, 29 differences between them of over 0.2 eV (0.87 on average) were 58% off, and 86% had the right sign. So rev-vdW-DF2 missed our pass mark (0.2 eV and 25%, with differences under 50% off and 85% right in sign). RPBE met it. Trends between faces are barely tested. No measured case had a halogen, a precursor or a large ligand, or was on Mo or a silicide.", "In all 26 whole reactions that were checked against tabulated enthalpies (of metal halides, carbonyls and RuO₄), all four methods put the way from the gaseous precursor to the film too far uphill, by a mean 1.6 to 1.9 eV a molecule (47% to 57% of the mean size). Their spread doesn't show this error, and how it's shared among the steps is unknown.", "A random 162 steps were searched again on PET-MAD alone, about three times as hard and from another seed. In rev-vdW-DF2 its top was over 0.1 eV lower (about 14% of a typical barrier) in 24, and that much higher in 11. Only 10 of the lower ones were converged saddles that lead to the products, and those were at most 0.5 eV lower.", "As a test of the program alone, VASP made r²SCAN+rVV10 single points on the same structures for 1099 steps of smaller fragments without spin. Its barriers differed from our DFT code's by a mean 0.004 eV (0.6% of their mean size), and by at most 0.03."], "outcome": "The top is a saddle that was converged on DFT's forces, with a negative curvature along its mode. DFT relaxations from its two sides gave the structures before and after it. Those could stop at 0.05 eV/Å, so either may be a shelf and no true minimum.", "top_above_the_reactants_eV": {"rev-vdW-DF2": 0.33, "r²SCAN+rVV10": 0.38, "optB88-vdW": 0.31, "RPBE": 0.24, "range": "0.14 eV, 44% of their mean size (0.07 eV without RPBE)"}, "reaction_energy_eV": {"rev-vdW-DF2": 0.13, "r²SCAN+rVV10": 0.13, "optB88-vdW": 0.15, "RPBE": 0.03, "range": "0.12 eV, 109% of their mean size (0.02 eV without RPBE)", "signs": "too near zero to tell"}, "rates": {"about": "By transition-state theory, at kT/h over the highest in free energy of the top and the two sides, with no tunnelling, diffusion or count of equivalent paths. Where two fragments meet, a constant is per site, and is to be multiplied by both coverages. The adsorbate's atoms vibrate harmonically on a rigid slab, with imaginary modes and those under 50 cm⁻¹ raised to that, which understates the entropy of what is loosely bound.", "°C": [200, 300, 400], "forward": {"rev-vdW-DF2_zero_point_change_to_the_top_eV": -0.01, "rev-vdW-DF2_prefactor_over_the_top_at_300_°C_per_s": "2.3e+13", "log10_rate_constant_per_s": {"rev-vdW-DF2": [9.9, 10.5, 11.0], "r²SCAN+rVV10": [9.4, 10.1, 10.6], "optB88-vdW": [10.2, 10.7, 11.2], "RPBE": [10.9, 11.3, 11.7], "range": [1.5, 1.2, 1.1], "range_without_RPBE": [0.8, 0.6, 0.6]}}, "backward": {"rev-vdW-DF2_zero_point_change_to_the_top_eV": -0.01, "rev-vdW-DF2_prefactor_over_the_top_at_300_°C_per_s": "4.4e+12", "log10_rate_constant_per_s": {"rev-vdW-DF2": [10.6, 10.9, 11.2], "r²SCAN+rVV10": [10.1, 10.5, 10.8], "optB88-vdW": [11.1, 11.3, 11.5], "RPBE": [10.5, 10.9, 11.1], "range": [1.0, 0.8, 0.7], "range_without_RPBE": [1.0, 0.8, 0.7]}}}, "in_rev-vdW-DF2": {"apart": {"IrCl(CO)2*": "Ir to 3 Ir; C to 1 Ir; Cl to 1 Ir", "Ir(CO)2*": "Ir to 3 Ir", "Cl*": "Cl to 3 Ir"}, "along_the_path": {"before": {"eV_against_the_top_on_the_structures_mesh": -0.31, "parting_Ir1–Cl6_Å": 2.56, "bonded": "Ir to 3 Ir; Cl to 1 Ir"}, "top": {"eV_against_the_top_on_the_structures_mesh": 0.0, "parting_Ir1–Cl6_Å": 3.04, "bonded": "Ir to 3 Ir; Cl to 2 Ir"}, "after": {"eV_against_the_top_on_the_structures_mesh": -0.06, "parting_Ir1–Cl6_Å": 3.58, "bonded": "Ir to 3 Ir; Cl to 2 Ir"}}, "at_the_top": {"bonds_to_the_slab_Å": {"Ir1–Ir(s)": [2.62, 2.66, 2.66], "Cl6–Ir(s)": [2.39, 2.79]}, "own_bonds_Å": {"Ir1–C2": 1.88, "C2–O3": 1.15, "Ir1–C4": 1.88, "C4–O5": 1.15}, "bader_charge_e": -0.19, "bader_charges_e": {"Ir1": 0.41, "C2": 0.97, "O3": -1.09, "C4": 0.96, "O5": -1.09, "Cl6": -0.35}, "work_function_eV": {"clean": 5.75, "with_it": 5.75}, "d_band_centre_of_the_bonded_atoms_when_clean_eV": -2.13, "largest_move_of_a_slab_atom_Å": 0.07, "wavenumbers_cm-1": "90i 35 42 47 65 74 79 83 141 236 412 421 463 480 488 517 1981 2032", "structure_Å": "Ir1 0.00 0.00 2.15; C2 0.39 1.43 3.30; O3 0.62 2.34 3.96; C4 -1.27 -0.81 3.26; O5 -2.10 -1.27 3.92; Cl6 2.03 -2.26 2.20; Ir(s) -0.07 -1.48 -0.02; Ir(s) -1.38 0.89 0.06; Ir(s) 1.37 0.89 0.05; Ir(s) 1.36 -3.87 0.02; Ir(s) 2.76 -1.49 0.05"}}, "run_times": ["a search for a fragment's poses with the learned potential PET-MAD (102 atoms): 805 s on 16 vCPUs (AMD EPYC).", "a search for a step's saddles with the learned potential PET-MAD (102 atoms): 1,675 s on 16 vCPUs (AMD EPYC).", "rev-vdW-DF2 search for a saddle and its ends in our DFT code, with the learned potential PET-MAD choosing the steps, 2 runs (102 atoms): 753 to 1,401 s each on 16 vCPUs (AMD EPYC).", "rev-vdW-DF2 relaxation of a slab in our DFT code (96 atoms): 58 s on 16 vCPUs (AMD EPYC).", "rev-vdW-DF2 single point on a slab in our DFT code, with a search for lower electronic states, 3 runs (96 to 102 atoms): 30 to 666 s each on 16 vCPUs (AMD EPYC).", "r²SCAN+rVV10 single point on a slab in our DFT code, with a search for lower electronic states, 2 runs (96 to 102 atoms): 206 to 380 s each on 16 vCPUs (AMD EPYC).", "optB88-vdW single point on a slab in our DFT code, with a search for lower electronic states, 2 runs (96 to 102 atoms): 52 to 109 s each on 16 vCPUs (AMD EPYC).", "RPBE single point on a slab in our DFT code, with a search for lower electronic states, 2 runs (96 to 102 atoms): 39 to 92 s each on 16 vCPUs (AMD EPYC).", "searches for saddles and their ends with a learned potential, and not DFT (102 atoms): 14 s on one shared H100.", "rev-vdW-DF2 force constants of an adsorbate by finite differences in our DFT code (102 atoms): 1,244 s on 16 vCPUs (AMD EPYC)."]}